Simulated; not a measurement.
{"formula": "CaGa2SiN4", "space_group": "I-42m", "property": "band gap", "method": {"name": "HSE06, without phonons or spin–orbit coupling, but for the values that name the coupling", "program": "dft", "known_error": "In our tests on 150 semiconductors to which it gave 1 to 4 eV, HSE06 missed the measured gap by 0.3 eV on average, and was up to about 1 eV too narrow in ionic ones."}, "notes": ["Coordinates of k are in the reciprocal axes of the conventional cell."], "structure": {"cell": {"a": 4.913, "c": 7.742}, "sites": [["Ca", "2a", 0, 0, 0], ["Ga", "4d", 0, 0.5, 0.25], ["Si", "2b", 0, 0, 0.5], ["N", "8i", 0.2029, 0.2029, 0.368]], "relaxed_in": "r²SCAN", "starting_structure": "a calculated one from the Alexandria database"}, "values": {"band_gap_eV": 3.11, "gap_type": "indirect", "valence_top_at": "zone-boundary point k = (0.5, 0.5, 0)", "conduction_bottom_at": "Γ", "least_direct_gap_eV": 3.47, "least_direct_gap_at": "Γ", "band_gap_with_spin_orbit_eV": 3.11}, "ground_state": {"method": "r²SCAN", "program": "dft", "energy_above_hull_meV_per_atom": 118, "band_gap_eV": 2.26, "magnetic_order": "none"}, "notes_on_the_results": {"notes": ["Spin–orbit coupling doesn't change the gap in r²SCAN on this structure, and so is taken not to change HSE06's."]}, "run_times": {"this_property": ["HSE06 single point with band energies (8 atoms, 5×5×5 k-mesh, bands at 5 k-points): 12 s on 16 vCPUs (AMD EPYC).", "r²SCAN+SOC single point with band energies (8 atoms, 5×5×5 k-mesh, with a search for the band edges over many further k-points): 10 s on 16 vCPUs (AMD EPYC).", "Together these used 5.9 vCPU-minutes.", "Of these, the runs added for a study of the band edges with spin–orbit coupling (methods run: r²SCAN+SOC) used 2.7 vCPU-minutes.", "A calculation may also rest on runs that weren't added for it."]}}